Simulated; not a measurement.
{"formula": "Ni3S2", "space_group": "R32", "property": "the elastic constants, and the bulk, shear and Young's moduli, in a hybrid", "method": {"name": "small strains in a hybrid, starting from the crystal as relaxed in r²SCAN0", "program": "dft", "run_in": "r²SCAN0", "as_run": ["There are no reliable elastic constants in r²SCAN0. The different strains' stresses disagree too much to give reliable elastic constants."], "in_general": "The crystal is strained slightly along each independent direction, in the hybrid that relaxed it and its own magnetic order. Each cell's atoms are relaxed on a coarse k-mesh, and r²SCAN's change of stress on a fine one corrects for that, except in a magnetic or correlated insulator, or where a strain nearly closes r²SCAN's gap. The moduli are Hill's means at 0 K. The DFT code relaxes the crystal and each strained cell's atoms, and gives the stresses. Our own scripts combine them and fit the constants.", "caveats": ["Those differ slightly, which adds to the error of any difference between the runs, and can by itself fail a check."]}, "caution": "Some of these results are doubtful; see the notes after them.", "values": {"bulk_modulus_in_GPa": null, "shear_modulus_in_GPa": null, "Young's_modulus_in_GPa": null}, "structure": {"cell": {"a": 6.003, "c": 7.445}, "sites": [["Ni", "9d", 0.7223, 0, 0], ["S", "6c", 0, 0, 0.2451]], "relaxed_in": "r²SCAN0", "starting_structure": "a measured one from the Crystallography Open Database"}, "notes_on_the_results": {"notes": ["There are no reliable elastic constants in r²SCAN0. The different strains' stresses disagree too much to give reliable elastic constants.", "A linear fit to the stresses all the same gives, in GPa, C₁₁ = 146, C₁₂ = 131, C₁₃ = 81.5, C₃₃ = 146, C₄₄ = −31.5, C₁₄ = 31.0 (atoms relaxed under strains of about 2%, x along a and y in the plane of a and b). By those the crystal would be mechanically unstable. These numbers may be far off, and don't count as results."]}, "run_times": {"this_calculation": ["r²SCAN relaxation in a fixed cell for the elastic constants, 7 runs (5 atoms, 16×16×16 k-mesh, spin-polarised): from 5.3 min (6 steps) to 30 min (5 steps) on 16 vCPUs, summing to 2.0 h.", "r²SCAN relaxation in a fixed cell for the elastic constants, with its SCF unconverged, 6 runs (5 atoms, 16×16×16 k-mesh, spin-polarised): 2.3 to 16 min each on 16 vCPUs, summing to 60 min.", "r²SCAN0 relaxation in a fixed cell for the elastic constants, 5 runs (5 atoms, 128 k-points, spin-polarised): from 91 s (4 steps) to 38 min (7 steps) on 16 vCPUs, summing to 73 min.", "r²SCAN single point for the elastic constants, 10 runs (5 atoms, spin-polarised): from 8 s (128 k-points) to 25 s (256 k-points) on 4 vCPUs (AMD EPYC), summing to 2.9 min.", "r²SCAN single point for the elastic constants, 8 runs (5 atoms, spin-polarised): from 61 s (128 k-points) to 1.8 min (256 k-points) on 4 vCPUs (AMD EPYC), summing to 12 min.", "r²SCAN single point for the elastic constants, 9 runs (5 atoms, 16×16×16 k-mesh, spin-polarised): 85 s to 8.5 min each on 16 vCPUs, summing to 34 min.", "r²SCAN single point for the elastic constants, with its SCF unconverged, 2 runs (5 atoms, 16×16×16 k-mesh, spin-polarised): 7.1 to 14 min each on 16 vCPUs (AMD EPYC).", "r²SCAN0 single point for the elastic constants, 4 runs (5 atoms, 256 k-points, spin-polarised): 4.8 to 11 min each on 16 vCPUs (AMD EPYC), summing to 30 min.", "Together these used 91 vCPU-hours."]}}